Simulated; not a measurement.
{"formula": "La5Zn2Sn", "space_group": "I4/mcm", "property": "surface energy and work function", "of": {"face": "(1 0 1)", "termination": "half a plane of La, with half a plane of La at 0.09 Å, half a plane of La at 0.17 Å and Zn at 1.09 Å beneath it as cut"}, "method": {"name": "r²SCAN on a slab", "program": "dft"}, "notes": ["Those differ slightly, which adds to the error of any difference between the runs, and can by itself fail a check.", "The cut isn't flat, but goes round some atoms.", "The slab is bare and stoichiometric. A learned potential (PET-OMat) chose its cut and starting positions, from which r²SCAN relaxed it.", "The values leave out spin–orbit coupling.", "The remaining notes are on the crystal's structure and ground state.", "r²SCAN can give a metal moments that are too large, or that the real one lacks, and can choose the wrong order."], "caution": "Some of these results are doubtful; see the notes after them.", "structure": {"cell": {"a": 8.634, "c": 13.303}, "sites": [["La", "4c", 0, 0, 0], ["La", "16l", 0.1572, 0.6572, 0.3548], ["Zn", "8h", 0.1377, 0.6377, 0], ["Sn", "4a", 0, 0, 0.25]], "relaxed_in": "r²SCAN", "starting_structure": "a measured one from the Crystallography Open Database", "slab": {"atoms": 64, "thickness_A": 14.5, "surface_cell": {"a": 8.63, "b": 15.86, "gamma": 90.0}}}, "values": {"surface_energy_J_per_m2": null, "work_function_eV": null}, "ground_state": {"method": "r²SCAN", "program": "dft", "energy_above_hull_meV_per_atom": 11, "magnetic_order": "ferromagnetic"}, "notes_on_the_results": {"notes": ["More than 3.5 Å below the face, neighbouring atoms move 0.5 Å against each other as the slab relaxes, so it may no longer be a piece of this crystal. So its figures are unreliable, and none is given as a value.", "The cut breaks 14.6 La–La (3.59 to 3.89 Å), 10.2 La–Zn (3.16 to 3.35 Å) and 7.3 La–Sn (3.33 to 3.54 Å) bonds per nm², for the two new faces together.", "The remaining notes are on the crystal's structure and ground state.", "Its cell's c ends 7% shorter than in the measured structure from which it began, which is beyond the usual error."], "on_the_method": {"known_error": "None applies, since it gives no value."}}, "run_times": {"this_property": ["The learned potential PET-OMat, first guess at the structure, which DFT may not use (16 atoms): 8 s on 4 vCPUs (Intel Xeon).", "The learned potential PET-OMat, screening and relaxations of candidate slabs, 4 runs (at most 96 atoms): from 58 s (1 face) to 3.8 min (13 faces) on 16 vCPUs, summing to 8.7 min.", "r²SCAN relaxation in a fixed cell, 3 runs (spin-polarised, cell with vacuum): from 2.6 min (32 atoms, 25 k-points, 5 steps) to 9.1 min (48 atoms, 15 k-points, 4 steps) on 16 vCPUs, summing to 19 min.", "r²SCAN relaxation in a fixed cell, 2 runs (64 atoms, 15 k-points, spin-polarised, cell with vacuum, 7 steps): 19 to 22 min each on 32 vCPUs (AMD EPYC).", "r²SCAN single point, 3 runs (spin-polarised): from 2.8 min (32 atoms, 49 k-points, cell with vacuum) to 11 min (48 atoms, 35 k-points, cell with vacuum) on 16 vCPUs (AMD EPYC), summing to 19 min.", "r²SCAN single point, 2 runs (spin-polarised): 7.4 min (32 atoms, 252 k-points) and 13 min (64 atoms, 28 k-points, cell with vacuum) on 32 vCPUs (AMD EPYC).", "r²SCAN single point, 2 runs (16 atoms, 560 k-points, spin-polarised): 47 to 56 min each on 16 vCPUs (AMD EPYC).", "r²SCAN relaxation in a fixed cell, 2 runs (64 atoms, spin-polarised, cell with vacuum): 20 min (15 k-points, 6 steps) and 27 min (12 k-points, 7 steps) on 16 vCPUs (AMD EPYC).", "r²SCAN single point, 4 runs (spin-polarised): from 8.8 min (32 atoms, 216 k-points) to 23 min (64 atoms, 24 k-points, cell with vacuum) on 16 vCPUs (AMD EPYC), summing to 60 min.", "Together these used 101 vCPU-hours.", "These runs were for 5 cuts of its faces together."]}}